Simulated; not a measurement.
{"material": "amorphous SiO₂/largely crystalline HfO₂ with an oxide layer of 75% Li and 25% Eu", "family": "dipole layers between amorphous silica and largely crystalline hafnia", "design": {"dopant": "Li", "codopant": "Eu", "share": 25}, "added_cations_1e14_per_cm2": {"Eu": 1.81, "Li": 5.44}, "method": "Learned potentials made this structure. NEP89 quenched the two films, and PET-MAD relaxed them, and then, with every mass set to 25 u, melted the middle of the stack at 5000 K, held it at 3200 K for 4.5 ps, cooled it to 1400 K in 9 ps and then to 100 K, and relaxed it. r²SCAN in VASP at 420 eV (PAW, Γ point, dipole correction) then relaxed it for up to 12 steps, towards 0.12 eV/Å. Atoms tagged 0 stayed where the potentials put them, and those tagged 2 moved as one body. A threshold shift is the vacuum step of a blank, which is the same stack with a layer of HfO₂, less this stack's. The learned potential is poor for open 4f shells, so it melted Y in place of Eu, and only the DFT relaxation tells the two apart. There Eu is trivalent, with its 4f electrons held in the core, so their levels are left out of the gap. Our DFT code has no PAW file of Eu, Gd or Yb with 4f in the core, so VASP calculated these cells. The undoped ones are our DFT code's.", "check_against_measurements": "This method missed its check: for six elements, differences between mean shifts were 0.32 V off, where 0.25 was allowed and predicting no change gives 0.44. That supports a large change's direction, and not its size. The other quantities are unchecked. No measured shift was compared for Eu. No measured shift was compared for Li.", "limits": "There is no silicon channel, gate metal or fixed charge, and the layer was put at the interface by hand. The potentials have no explicit long-range electrostatics. PET-MAD's energies favour large dipoles more than r²SCAN's do, so it probably exaggerates differences between layers. The slab's free faces can set its gap. The melt's height is fixed by an assumed volume for each oxide, which the added thickness mostly repeats.", "note": "This is one small glass. Its step scatters from glass to glass by 0.6 to 1.2 V, depending on the layer, so only the mean of many is a prediction. A state's shares are of its weight inside VASP's PAW spheres, and another division would give other shares.", "zero_of_the_shifts": "The blank only adds HfO₂ to HfO₂, which should shift nothing, yet its vacuum step lies 0.26 ± 0.05 V from that of the stack with no layer, for an unknown cause. So the zero of these shifts is unsure by about that much, and those from the blank were mostly more negative than the measured ones.", "threshold_shift_of_all_cells_V": {"mean": -0.708, "standard_error": 0.075, "cells": 128, "mean_from_the_stack_with_no_layer": -0.443}, "r2SCAN": {"vacuum_step_hafnia_less_silica_eV": -0.949, "slab_gap_eV": 4.178, "highest_filled_state_shares": {"O": 0.96, "Si": 0.01, "Hf": 0.0, "Li": 0.0, "Eu": 0.03}, "lowest_empty_state_shares": {"O": 0.15, "Si": 0.0, "Hf": 0.85, "Li": 0.0, "Eu": 0.0}, "threshold_shift_V": -0.677, "largest_force_left_eV_per_angstrom": 0.094, "dopants": {"Eu": {"effective_coordination_number": 5.57, "oxygen_bond_angstrom": 2.3, "share_of_its_oxygens_on_Si": 0.67, "share_of_its_oxygens_on_Hf": 0.5}, "Li": {"effective_coordination_number": 2.75, "oxygen_bond_angstrom": 1.945, "share_of_its_oxygens_on_Si": 0.77, "share_of_its_oxygens_on_Hf": 0.38}}, "Si_O_Si_bridges": 42, "oxygens_on_one_Si": 12, "O_O_bonds": 0}, "structure_from_the_learned_potentials": {"cell_angstrom": [10.5, 10.5, 28.0], "elements": "O Si O O O O O O O O O O O Si Si Si O O Si Si O O O O Si Si O Si Si O Si O Si O O O O Si O Si Si O O O Si O O O O O Si O O O O O O O Si O Si O Si O O Si Si Si Si O O O O Hf O O O Hf O O O Hf O O Hf O O Hf Hf O O Hf O O O O Hf O O O O Hf Hf O Hf O Hf Hf O Hf O O O Hf O O Hf O O Hf O O O Hf Hf O Hf O O O O Hf Hf O O Hf O O O O O Hf O O Li O Li Li O O Li O Eu O Li Li Eu O", "tags": "10011000111011110011001000001110011011000111110101101001111000011100110012112122211122112221111112212122222121121222112122112111221221122111222111111111111111", "positions_angstrom": [[8.525, 8.179, 12.769], [8.002, 7.991, 6.125], [7.133, 3.147, 7.496], [7.796, 6.554, 9.567], [3.026, 4.163, 10.588], [8.863, 3.274, 5.588], [6.727, 7.056, 5.738], [1.797, 2.548, 8.574], [0.079, 7.022, 11.624], [2.096, 7.267, 13.437], [2.667, 6.705, 10.924], [3.029, 1.208, 6.66], [0.162, 9.608, 11.986], [7.082, 1.032, 11.028], [1.671, 3.773, 11.412], [2.117, 8.516, 14.466], [7.755, 9.486, 5.463], [6.931, 1.698, 5.239], [4.986, 4.404, 14.765], [3.983, 10.031, 12.591], [6.109, 5.636, 7.871], [7.339, 0.576, 7.599], [0.378, 3.671, 10.354], [2.779, 5.827, 8.476], [5.842, 5.8, 6.284], [6.678, 1.872, 8.366], [9.803, 2.257, 8.043], [6.895, 0.259, 6.04], [4.858, 9.454, 9.743], [5.222, 9.169, 13.18], [1.562, 6.574, 12.104], [10.271, 7.116, 8.256], [10.006, 3.238, 6.725], [0.135, 1.142, 10.341], [4.616, 5.889, 14.402], [5.298, 10.439, 6.042], [3.765, 3.323, 15.016], [7.346, 3.076, 13.406], [10.113, 4.796, 7.171], [2.876, 5.554, 6.876], [8.895, 7.682, 8.914], [6.026, 10.481, 10.34], [5.892, 3.857, 13.519], [6.72, 1.849, 12.388], [9.652, 8.377, 11.682], [1.882, 2.559, 12.368], [8.03, 8.326, 7.709], [5.049, 5.693, 10.128], [1.516, 6.285, 6.292], [10.099, 1.372, 13.146], [10.025, 0.591, 11.775], [4.183, 9.732, 8.208], [7.204, 2.152, 9.854], [0.881, 2.665, 6.076], [4.234, 6.1, 6.153], [9.215, 8.634, 10.126], [3.375, 8.484, 15.518], [3.796, 9.538, 10.988], [3.421, 5.619, 9.977], [3.01, 3.944, 6.683], [10.464, 6.344, 6.832], [6.355, 4.455, 5.468], [4.367, 0.51, 7.246], [1.244, 5.006, 12.394], [8.437, 0.283, 11.398], [6.172, 6.516, 9.253], [2.219, 2.569, 6.995], [7.271, 3.165, 5.883], [0.35, 2.365, 9.326], [5.594, 8.034, 9.426], [9.401, 7.14, 5.826], [5.075, 1.674, 8.148], [7.428, 2.005, 19.028], [9.148, 10.079, 22.333], [3.907, 9.982, 19.009], [0.433, 1.698, 18.869], [5.648, 8.616, 20.94], [9.082, 5.724, 18.562], [2.148, 0.839, 20.753], [2.149, 3.364, 20.942], [7.399, 0.873, 22.709], [7.428, 8.487, 17.357], [0.686, 8.568, 15.218], [9.143, 4.327, 16.931], [7.397, 7.497, 21.23], [3.896, 6.123, 22.701], [7.409, 7.186, 19.068], [3.94, 3.114, 17.15], [2.149, 10.081, 22.335], [3.899, 8.931, 22.761], [9.146, 0.833, 20.75], [5.632, 0.554, 18.609], [9.036, 1.763, 17.0], [2.682, 1.49, 16.788], [1.807, 9.485, 17.781], [5.71, 4.296, 16.263], [7.407, 3.108, 16.991], [3.898, 0.873, 22.705], [2.148, 8.614, 20.942], [5.509, 9.552, 17.158], [5.649, 6.09, 20.748], [2.115, 5.593, 18.646], [3.898, 2.248, 21.234], [9.148, 3.359, 20.945], [5.648, 4.832, 22.33], [7.395, 3.683, 22.76], [3.897, 7.5, 21.232], [0.251, 3.155, 17.152], [7.397, 8.931, 22.757], [3.734, 8.483, 17.608], [3.894, 2.038, 19.064], [0.4, 3.68, 22.76], [9.408, 9.539, 17.536], [5.649, 10.082, 22.333], [9.15, 8.61, 20.942], [0.396, 6.121, 22.71], [8.992, 0.66, 18.658], [0.312, 7.196, 19.094], [9.152, 6.083, 20.749], [2.314, 0.729, 18.612], [2.142, 6.088, 20.751], [3.899, 3.682, 22.76], [0.289, 4.626, 18.839], [0.375, 8.138, 17.244], [0.398, 7.494, 21.235], [7.24, 4.641, 18.488], [5.664, 5.881, 18.639], [5.578, 7.121, 17.084], [0.399, 8.93, 22.761], [7.398, 6.124, 22.701], [5.677, 1.91, 17.124], [2.148, 4.832, 22.333], [7.397, 2.246, 21.235], [9.101, 7.042, 17.023], [3.904, 7.184, 19.147], [0.399, 2.245, 21.234], [5.648, 3.365, 20.939], [2.546, 9.806, 13.518], [4.067, 4.672, 18.556], [2.124, 6.942, 17.215], [5.651, 0.839, 20.753], [9.148, 4.831, 22.334], [0.396, 0.871, 22.705], [7.337, 9.962, 18.835], [7.206, 9.361, 13.262], [0.536, 2.69, 15.267], [9.344, 5.017, 11.534], [4.861, 2.614, 12.389], [7.684, 2.594, 14.924], [7.402, 8.528, 15.358], [9.021, 7.959, 14.561], [4.073, 1.094, 12.865], [2.288, 1.692, 14.271], [8.535, 3.886, 12.738], [10.237, 3.224, 13.497], [9.392, 1.575, 14.979], [5.392, 7.784, 14.86], [2.088, 4.05, 17.249]]}, "structure_after_r2SCAN": {"cell_angstrom": [10.5, 10.5, 28.0], "elements": "O Si O O O O O O O O O O O Si Si Si O O Si Si O O O O Si Si O Si Si O Si O Si O O O O Si O Si Si O O O Si O O O O O Si O O O O O O O Si O Si O Si O O Si Si Si Si O O O O Hf O O O Hf O O O Hf O O Hf O O Hf Hf O O Hf O O O O Hf O O O O Hf Hf O Hf O Hf Hf O Hf O O O Hf O O Hf O O Hf O O O Hf Hf O Hf O O O O Hf Hf O O Hf O O O O O Hf O O Li O Li Li O O Li O Eu O Li Li Eu O", "tags": "10011000111011110011001000001110011011000111110101101001111000011100110012112122211122112221111112212122222121121222112122112111221221122111222111111111111111", "positions_angstrom": [[8.528, 8.063, 12.705], [8.002, 7.991, 6.125], [7.133, 3.147, 7.496], [7.817, 6.522, 9.564], [3.026, 4.134, 10.528], [8.863, 3.274, 5.588], [6.727, 7.056, 5.738], [1.797, 2.548, 8.574], [0.068, 6.955, 11.439], [1.984, 7.184, 13.356], [2.687, 6.673, 10.9], [3.029, 1.208, 6.66], [0.162, 9.526, 11.923], [7.065, 0.97, 10.998], [1.65, 3.741, 11.315], [2.037, 8.463, 14.322], [7.755, 9.486, 5.463], [6.931, 1.698, 5.239], [4.887, 4.308, 14.63], [3.947, 10.0, 12.456], [6.109, 5.636, 7.871], [7.339, 0.576, 7.599], [0.325, 3.664, 10.282], [2.779, 5.827, 8.476], [5.842, 5.8, 6.284], [6.678, 1.872, 8.366], [9.803, 2.257, 8.043], [6.895, 0.259, 6.04], [4.86, 9.412, 9.7], [5.23, 9.186, 13.011], [1.517, 6.507, 12.004], [10.271, 7.116, 8.256], [10.006, 3.238, 6.725], [0.108, 1.088, 10.289], [4.442, 5.772, 14.268], [5.298, 10.439, 6.042], [3.702, 3.19, 14.854], [7.264, 3.008, 13.278], [10.113, 4.796, 7.171], [2.876, 5.554, 6.876], [8.895, 7.682, 8.914], [6.027, 10.432, 10.288], [5.844, 3.838, 13.386], [6.614, 1.771, 12.328], [9.646, 8.299, 11.623], [1.836, 2.464, 12.168], [8.03, 8.326, 7.709], [5.069, 5.666, 10.13], [1.516, 6.285, 6.292], [10.199, 1.273, 13.111], [10.039, 0.516, 11.728], [4.183, 9.732, 8.208], [7.224, 2.113, 9.847], [0.881, 2.665, 6.076], [4.234, 6.1, 6.153], [9.163, 8.662, 10.104], [3.297, 8.409, 15.353], [3.746, 9.484, 10.88], [3.443, 5.595, 9.959], [3.01, 3.944, 6.683], [10.464, 6.344, 6.832], [6.355, 4.455, 5.468], [4.367, 0.51, 7.246], [1.225, 4.944, 12.319], [8.427, 0.262, 11.431], [6.188, 6.492, 9.256], [2.219, 2.569, 6.995], [7.271, 3.165, 5.883], [0.344, 2.328, 9.304], [5.61, 8.003, 9.386], [9.401, 7.14, 5.826], [5.075, 1.674, 8.148], [7.327, 1.8, 18.781], [9.051, 9.834, 22.062], [3.825, 9.797, 18.758], [0.343, 1.504, 18.662], [5.551, 8.37, 20.669], [8.987, 5.551, 18.31], [2.051, 0.593, 20.482], [2.052, 3.119, 20.671], [7.302, 0.628, 22.438], [7.354, 8.317, 17.156], [0.601, 8.556, 15.057], [9.022, 4.165, 16.746], [7.3, 7.252, 20.959], [3.8, 5.878, 22.43], [7.328, 6.982, 18.82], [3.839, 2.93, 16.955], [2.052, 9.836, 22.064], [3.802, 8.686, 22.49], [9.049, 0.588, 20.479], [5.536, 0.366, 18.341], [8.965, 1.605, 16.788], [2.549, 1.319, 16.57], [1.725, 9.276, 17.596], [5.626, 4.19, 16.125], [7.314, 2.94, 16.824], [3.802, 0.628, 22.434], [2.052, 8.369, 20.672], [5.414, 9.387, 16.905], [5.552, 5.845, 20.477], [2.043, 5.412, 18.39], [3.801, 2.003, 20.963], [9.051, 3.114, 20.674], [5.551, 4.587, 22.059], [7.298, 3.438, 22.489], [3.8, 7.254, 20.961], [0.146, 3.015, 16.994], [7.3, 8.686, 22.486], [3.657, 8.304, 17.398], [3.795, 1.823, 18.817], [0.302, 3.435, 22.489], [9.358, 9.344, 17.38], [5.552, 9.837, 22.062], [9.053, 8.365, 20.671], [0.298, 5.876, 22.439], [8.909, 0.475, 18.413], [0.225, 6.996, 18.848], [9.055, 5.838, 20.478], [2.211, 0.522, 18.374], [2.046, 5.842, 20.48], [3.802, 3.437, 22.488], [0.199, 4.467, 18.594], [0.302, 7.955, 17.035], [0.301, 7.248, 20.964], [7.154, 4.45, 18.306], [5.577, 5.672, 18.366], [5.531, 6.98, 16.87], [0.302, 8.685, 22.49], [7.301, 5.879, 22.43], [5.581, 1.753, 16.891], [2.051, 4.586, 22.062], [7.3, 2.001, 20.964], [9.03, 6.879, 16.766], [3.805, 6.96, 18.887], [0.302, 2.0, 20.963], [5.551, 3.12, 20.668], [2.516, 9.713, 13.357], [3.985, 4.475, 18.331], [2.031, 6.757, 16.957], [5.554, 0.594, 20.482], [9.051, 4.585, 22.062], [0.299, 0.626, 22.434], [7.242, 9.792, 18.569], [7.268, 9.334, 13.279], [0.416, 2.714, 15.105], [9.234, 4.814, 11.248], [4.756, 2.598, 12.244], [7.608, 2.507, 14.778], [7.378, 8.48, 15.183], [9.025, 7.848, 14.503], [3.99, 1.061, 12.694], [2.125, 1.551, 14.116], [8.472, 3.759, 12.567], [10.16, 3.222, 13.399], [9.324, 1.511, 14.837], [5.345, 7.694, 14.63], [2.007, 3.855, 17.067]]}, "run_times": ["melt and quench of 2 cells with the learned potential PET-MAD, 64 runs (158 atoms): 2,385 to 8,023 s each on 4 vCPUs (AMD EPYC, Intel Xeon).", "r²SCAN relaxation in VASP, 128 runs (158 atoms): 841 to 3,343 s each on 16 vCPUs (AMD EPYC, Intel Xeon).", "HSE06 single point in VASP, 4 runs (158 atoms): 1,158 to 1,667 s each on 16 vCPUs (AMD EPYC, Intel Xeon)."]}